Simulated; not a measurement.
{"material": "amorphous Hf₀.₇B₀.₃O₁.₅₉N₀.₁₈ on 4H-SiC", "family": "amorphous insulators on GaN and silicon carbide", "design": {"channel": "4H-SiC", "host": "Hf", "guest": "B", "share": 0.3, "nitrogen": 0.1}, "what": "one periodic stack of amorphous Hf₀.₇B₀.₃O₁.₅₉N₀.₁₈ and 4H-SiC(0001), with two interfaces", "formula": "Hf26B11C120H24N7O70Si120", "method": "Quenched from the melt with the learned potential PET-MAD, and partly relaxed in r²SCAN with the channel's inner planes held. The barriers use this stack's line-up, HSE06 edges for the channel, and dielectric-dependent PBE0 edges for the vibrating glass. The channel is two mirrored halves, whose backs are capped with hydrogen and face each other across a gap.", "check_against_measurements": {"summary": "Barriers for holes were compared with 18 photoemission values from three groups, mostly of simple oxides on GaN. A change of insulator within one group's values was 0.63 eV off, against 1.03 eV for predicting no change, but among the metal oxides alone it was hardly better than predicting no change. Barriers for electrons failed the same check (1.6 eV off, no better than no change), and oxynitrides, the interface's own dipole and the other properties are unchecked.", "properties": {"barrier for holes": {"bar": "missed, with an error in a change of 0.63 eV, where 0.5 was allowed and predicting no change gives 1.03", "least_change_taken_as_resolved": "0.65 eV"}}, "failed": {"barrier for electrons": "an error in a change of 1.63 eV, against a bar of 0.50 and 1.60 for predicting no change"}}, "known_limit": "Against 12 measured cases on GaN and SiC, ten of this method's conduction edges were within about 0.8 eV, as often high as low. MgO's was about 3 eV too low, and that of an oxide of Al and Ti 1.5 eV too high. So a change in the barrier for electrons between insulators was no better than predicting none.", "caveats": ["By our own rule, a cell is partly crystallised if its cations' strongest Bragg peak is over half a perfect crystal's. Glassy ones have 0.15 to 0.4 of it, and some lie between.", "The hybrid's gaps of these glasses can miss those of real films by about 2 eV either way. Silica's is 9.9 eV against a measured 8.9 (Afanas'ev and Stesmans, 2000), and MgO's barriers on GaN are 2.3 eV for holes and 0.1 for electrons, against a measured 1.2 and 2.8 (Supardan and colleagues, 2019)."], "against_photoemission": "This very pair wasn't compared. In the check's HfO₂ on 4H-SiC, the insulator's conduction edge over the channel's valence edge is 0.23 eV above one group's measured value, and the barrier for holes is 0.57 eV above one group's measured value. Nitrogen moves the valence edge, and this design may miss by another amount.", "quench_ps": 13.8, "partly_crystallised": false, "strongest_bragg_peak_of_the_cations": 0.205, "barriers_ev": {"electrons": 1.054, "holes": 1.516}, "r2scan_gap_at_one_k_point_ev": 2.838, "largest_force_left_ev_angstrom": 0.124, "structure_from_learned_potential": {"lattice_angstrom": [[9.228, 5.328, 0.0], [-9.228, 5.328, 0.0], [0.0, 0.0, 44.959]], "sites_fractional": [["Si", 0.0008, 0.502, 0.6094], ["Si", 0.1657, 0.8356, 0.6101], ["Si", 0.9969, 0.0029, 0.6102], ["Si", 0.1703, 0.3351, 0.6084], ["Si", 0.3349, 0.6681, 0.6095], ["Si", 0.3328, 0.1676, 0.6081], ["Si", 0.5, 0.4992, 0.6114], ["Si", 0.665, 0.8369, 0.6109], ["Si", 0.4981, 0.0, 0.6098], ["Si", 0.6709, 0.3389, 0.6098], ["Si", 0.8356, 0.6701, 0.6103], ["Si", 0.8318, 0.1694, 0.6112], ["C", 0.1667, 0.6684, 0.5963], ["C", 0.3327, 0.9999, 0.5957], ["C", 0.1658, 0.1668, 0.5952], ["C", 0.3363, 0.5021, 0.5957], ["C", 0.4999, 0.8355, 0.5956], ["C", 0.5021, 0.3352, 0.596], ["C", 0.6666, 0.6688, 0.5975], ["C", 0.8309, 0.0026, 0.5959], ["C", 0.6654, 0.1685, 0.5965], ["C", 0.8356, 0.5035, 0.5955], ["C", 0.0004, 0.8367, 0.5962], ["C", 0.0001, 0.3347, 0.5961], ["Si", 0.1664, 0.6669, 0.5538], ["Si", 0.3331, 0.9996, 0.5535], ["Si", 0.1661, 0.1663, 0.5534], ["Si", 0.3344, 0.5006, 0.5537], ["Si", 0.5004, 0.834, 0.5537], ["Si", 0.5006, 0.334, 0.5537], ["Si", 0.6665, 0.6672, 0.5544], ["Si", 0.8325, 0.0004, 0.554], ["Si", 0.6664, 0.1667, 0.554], ["Si", 0.8337, 0.5006, 0.5535], ["Si", 0.9999, 0.8339, 0.5539], ["Si", 0.9996, 0.3333, 0.5538], ["C", 0.1667, 0.5, 0.5396], ["C", 0.3333, 0.8333, 0.5396], ["C", 0.1667, 1.0, 0.5396], ["C", 0.3333, 0.3333, 0.5396], ["C", 0.5, 0.6667, 0.5396], ["C", 0.5, 0.1667, 0.5396], ["C", 0.6667, 0.5, 0.5396], ["C", 0.8333, 0.8333, 0.5396], ["C", 0.6667, 1.0, 0.5396], ["C", 0.8333, 0.3333, 0.5396], ["C", 0.0, 0.6667, 0.5396], ["C", 0.0, 0.1667, 0.5396], ["Si", 0.1667, 0.5, 0.4975], ["Si", 0.3333, 0.8333, 0.4975], ["Si", 0.1667, 1.0, 0.4975], ["Si", 0.3333, 0.3333, 0.4975], ["Si", 0.5, 0.6667, 0.4975], ["Si", 0.5, 0.1667, 0.4975], ["Si", 0.6667, 0.5, 0.4975], ["Si", 0.8333, 0.8333, 0.4975], ["Si", 0.6667, 1.0, 0.4975], ["Si", 0.8333, 0.3333, 0.4975], ["Si", 0.0, 0.6667, 0.4975], ["Si", 0.0, 0.1667, 0.4975], ["C", 0.1667, 0.6667, 0.4835], ["C", 0.3333, 0.0, 0.4835], ["C", 0.1667, 0.1667, 0.4835], ["C", 0.3333, 0.5, 0.4835], ["C", 0.5, 0.8333, 0.4835], ["C", 0.5, 0.3333, 0.4835], ["C", 0.6667, 0.6667, 0.4835], ["C", 0.8333, 0.0, 0.4835], ["C", 0.6667, 0.1667, 0.4835], ["C", 0.8333, 0.5, 0.4835], ["C", 0.0, 0.8333, 0.4835], ["C", 0.0, 0.3333, 0.4835], ["Si", 0.1667, 0.6667, 0.4415], ["Si", 0.3333, 0.0, 0.4415], ["Si", 0.1667, 0.1667, 0.4415], ["Si", 0.3333, 0.5, 0.4415], ["Si", 0.5, 0.8333, 0.4415], ["Si", 0.5, 0.3333, 0.4415], ["Si", 0.6667, 0.6667, 0.4415], ["Si", 0.8333, 0.0, 0.4415], ["Si", 0.6667, 0.1667, 0.4415], ["Si", 0.8333, 0.5, 0.4415], ["Si", 0.0, 0.8333, 0.4415], ["Si", 0.0, 0.3333, 0.4415], ["C", 1.0, 0.5, 0.4276], ["C", 0.1667, 0.8333, 0.4276], ["C", 0.0, 0.0, 0.4276], ["C", 0.1667, 0.3333, 0.4276], ["C", 0.3333, 0.6667, 0.4276], ["C", 0.3333, 0.1667, 0.4276], ["C", 0.5, 0.5, 0.4276], ["C", 0.6667, 0.8333, 0.4276], ["C", 0.5, 1.0, 0.4276], ["C", 0.6667, 0.3333, 0.4276], ["C", 0.8333, 0.6667, 0.4276], ["C", 0.8333, 0.1667, 0.4276], ["Si", 1.0, 0.5, 0.3855], ["Si", 0.1667, 0.8333, 0.3855], ["Si", 0.0, 0.0, 0.3855], ["Si", 0.1667, 0.3333, 0.3855], ["Si", 0.3333, 0.6667, 0.3855], ["Si", 0.3333, 0.1667, 0.3855], ["Si", 0.5, 0.5, 0.3855], ["Si", 0.6667, 0.8333, 0.3855], ["Si", 0.5, 1.0, 0.3855], ["Si", 0.6667, 0.3333, 0.3855], ["Si", 0.8333, 0.6667, 0.3855], ["Si", 0.8333, 0.1667, 0.3855], ["C", 0.1667, 0.6667, 0.3715], ["C", 0.3333, 0.0, 0.3715], ["C", 0.1667, 0.1667, 0.3715], ["C", 0.3333, 0.5, 0.3715], ["C", 0.5, 0.8333, 0.3715], ["C", 0.5, 0.3333, 0.3715], ["C", 0.6667, 0.6667, 0.3715], ["C", 0.8333, 0.0, 0.3715], ["C", 0.6667, 0.1667, 0.3715], ["C", 0.8333, 0.5, 0.3715], ["C", 0.0, 0.8333, 0.3715], ["C", 0.0, 0.3333, 0.3715], ["H", 0.1667, 0.6667, 0.3477], ["H", 0.3333, 0.0, 0.3477], ["H", 0.1667, 0.1667, 0.3477], ["H", 0.3333, 0.5, 0.3477], ["H", 0.5, 0.8333, 0.3477], ["H", 0.5, 0.3333, 0.3477], ["H", 0.6667, 0.6667, 0.3477], ["H", 0.8333, 0.0, 0.3477], ["H", 0.6667, 0.1667, 0.3477], ["H", 0.8333, 0.5, 0.3477], ["H", 0.0, 0.8333, 0.3477], ["H", 0.0, 0.3333, 0.3477], ["Si", 0.9971, 0.5019, 0.0005], ["Si", 0.1629, 0.833, 0.0007], ["Si", 0.9974, 0.9999, 0.9994], ["Si", 0.1622, 0.3299, 0.9999], ["Si", 0.3286, 0.663, 0.9985], ["Si", 0.3317, 0.1671, 0.0004], ["Si", 0.4949, 0.4957, 0.0012], ["Si", 0.665, 0.8263, 0.9992], ["Si", 0.4975, 0.9989, 0.9993], ["Si", 0.6631, 0.3307, 0.0009], ["Si", 0.8279, 0.6677, 0.0006], ["Si", 0.8313, 0.1652, 0.0001], ["C", 0.1648, 0.666, 0.0138], ["C", 0.3313, 0.9993, 0.0138], ["C", 0.1642, 0.1652, 0.014], ["C", 0.3281, 0.4974, 0.0138], ["C", 0.4984, 0.8304, 0.0119], ["C", 0.4982, 0.3312, 0.0148], ["C", 0.6622, 0.6631, 0.0149], ["C", 0.8292, 0.9974, 0.0132], ["C", 0.6654, 0.1646, 0.0141], ["C", 0.8301, 0.5008, 0.0137], ["C", 0.9956, 0.833, 0.014], ["C", 0.9972, 0.3332, 0.0135], ["Si", 0.1667, 0.6664, 0.0559], ["Si", 0.3331, 0.0001, 0.0559], ["Si", 0.1664, 0.1664, 0.056], ["Si", 0.3321, 0.4997, 0.0559], ["Si", 0.4997, 0.8326, 0.0551], ["Si", 0.4997, 0.3328, 0.0564], ["Si", 0.666, 0.6662, 0.0564], ["Si", 0.8323, 0.9994, 0.0557], ["Si", 0.6664, 0.166, 0.056], ["Si", 0.8328, 0.5004, 0.056], ["Si", 0.9992, 0.8335, 0.056], ["Si", 0.9997, 0.3334, 0.0559], ["C", 0.1667, 0.5, 0.0699], ["C", 0.3333, 0.8333, 0.0699], ["C", 0.1667, 1.0, 0.0699], ["C", 0.3333, 0.3333, 0.0699], ["C", 0.5, 0.6667, 0.0699], ["C", 0.5, 0.1667, 0.0699], ["C", 0.6667, 0.5, 0.0699], ["C", 0.8333, 0.8333, 0.0699], ["C", 0.6667, 1.0, 0.0699], ["C", 0.8333, 0.3333, 0.0699], ["C", 0.0, 0.6667, 0.0699], ["C", 0.0, 0.1667, 0.0699], ["Si", 0.1667, 0.5, 0.112], ["Si", 0.3333, 0.8333, 0.112], ["Si", 0.1667, 1.0, 0.112], ["Si", 0.3333, 0.3333, 0.112], ["Si", 0.5, 0.6667, 0.112], ["Si", 0.5, 0.1667, 0.112], ["Si", 0.6667, 0.5, 0.112], ["Si", 0.8333, 0.8333, 0.112], ["Si", 0.6667, 1.0, 0.112], ["Si", 0.8333, 0.3333, 0.112], ["Si", 0.0, 0.6667, 0.112], ["Si", 0.0, 0.1667, 0.112], ["C", 0.1667, 0.6667, 0.126], ["C", 0.3333, 0.0, 0.126], ["C", 0.1667, 0.1667, 0.126], ["C", 0.3333, 0.5, 0.126], ["C", 0.5, 0.8333, 0.126], ["C", 0.5, 0.3333, 0.126], ["C", 0.6667, 0.6667, 0.126], ["C", 0.8333, 0.0, 0.126], ["C", 0.6667, 0.1667, 0.126], ["C", 0.8333, 0.5, 0.126], ["C", 0.0, 0.8333, 0.126], ["C", 0.0, 0.3333, 0.126], ["Si", 0.1667, 0.6667, 0.168], ["Si", 0.3333, 0.0, 0.168], ["Si", 0.1667, 0.1667, 0.168], ["Si", 0.3333, 0.5, 0.168], ["Si", 0.5, 0.8333, 0.168], ["Si", 0.5, 0.3333, 0.168], ["Si", 0.6667, 0.6667, 0.168], ["Si", 0.8333, 0.0, 0.168], ["Si", 0.6667, 0.1667, 0.168], ["Si", 0.8333, 0.5, 0.168], ["Si", 0.0, 0.8333, 0.168], ["Si", 0.0, 0.3333, 0.168], ["C", 1.0, 0.5, 0.1819], ["C", 0.1667, 0.8333, 0.1819], ["C", 0.0, 0.0, 0.1819], ["C", 0.1667, 0.3333, 0.1819], ["C", 0.3333, 0.6667, 0.1819], ["C", 0.3333, 0.1667, 0.1819], ["C", 0.5, 0.5, 0.1819], ["C", 0.6667, 0.8333, 0.1819], ["C", 0.5, 1.0, 0.1819], ["C", 0.6667, 0.3333, 0.1819], ["C", 0.8333, 0.6667, 0.1819], ["C", 0.8333, 0.1667, 0.1819], ["Si", 1.0, 0.5, 0.224], ["Si", 0.1667, 0.8333, 0.224], ["Si", 0.0, 0.0, 0.224], ["Si", 0.1667, 0.3333, 0.224], ["Si", 0.3333, 0.6667, 0.224], ["Si", 0.3333, 0.1667, 0.224], ["Si", 0.5, 0.5, 0.224], ["Si", 0.6667, 0.8333, 0.224], ["Si", 0.5, 1.0, 0.224], ["Si", 0.6667, 0.3333, 0.224], ["Si", 0.8333, 0.6667, 0.224], ["Si", 0.8333, 0.1667, 0.224], ["C", 0.1667, 0.6667, 0.238], ["C", 0.3333, 0.0, 0.238], ["C", 0.1667, 0.1667, 0.238], ["C", 0.3333, 0.5, 0.238], ["C", 0.5, 0.8333, 0.238], ["C", 0.5, 0.3333, 0.238], ["C", 0.6667, 0.6667, 0.238], ["C", 0.8333, 0.0, 0.238], ["C", 0.6667, 0.1667, 0.238], ["C", 0.8333, 0.5, 0.238], ["C", 0.0, 0.8333, 0.238], ["C", 0.0, 0.3333, 0.238], ["H", 0.1667, 0.6667, 0.2618], ["H", 0.3333, 0.0, 0.2618], ["H", 0.1667, 0.1667, 0.2618], ["H", 0.3333, 0.5, 0.2618], ["H", 0.5, 0.8333, 0.2618], ["H", 0.5, 0.3333, 0.2618], ["H", 0.6667, 0.6667, 0.2618], ["H", 0.8333, 0.0, 0.2618], ["H", 0.6667, 0.1667, 0.2618], ["H", 0.8333, 0.5, 0.2618], ["H", 0.0, 0.8333, 0.2618], ["H", 0.0, 0.3333, 0.2618], ["O", 0.868, 0.9946, 0.8113], ["Hf", 0.7801, 0.9461, 0.8609], ["O", 0.8584, 0.9992, 0.9017], ["O", 0.2458, 0.0102, 0.6864], ["Hf", 0.0421, 0.6958, 0.9321], ["O", 0.9828, 0.5049, 0.9636], ["O", 0.4861, 0.4878, 0.9654], ["Hf", 0.8474, 0.1708, 0.7959], ["O", 0.6593, 0.8492, 0.6478], ["O", 0.9866, 0.6115, 0.712], ["O", 0.2917, 0.3177, 0.7066], ["O", 0.4651, 0.5566, 0.7412], ["B", 0.0013, 0.0131, 0.8232], ["O", 0.657, 0.2368, 0.9093], ["Hf", 0.1459, 0.997, 0.8868], ["N", 0.8659, 0.8592, 0.7052], ["O", 0.9854, 0.4862, 0.8338], ["Hf", 0.7935, 0.4758, 0.8135], ["O", 0.78, 0.3207, 0.7847], ["O", 0.3444, 0.6771, 0.6454], ["O", 0.8517, 0.5145, 0.9144], ["O", 0.8452, 0.1787, 0.9625], ["Hf", 0.5428, 0.6376, 0.8339], ["Hf", 0.6635, 0.4296, 0.8925], ["O", 0.7616, 0.7669, 0.8396], ["O", 0.0127, 0.2822, 0.8231], ["Hf", 0.3335, 0.3647, 0.9355], ["B", 0.3518, 0.1357, 0.6717], ["O", 0.9987, 0.4983, 0.6475], ["O", 0.1918, 0.7899, 0.7655], ["O", 0.7849, 0.339, 0.7021], ["Hf", 0.8299, 0.3354, 0.9372], ["O", 0.0984, 0.056, 0.731], ["O", 0.6093, 0.6766, 0.7905], ["O", 0.5075, 0.6552, 0.694], ["N", 0.716, 0.5679, 0.7057], ["Hf", 0.1218, 0.3007, 0.7367], ["O", 0.9488, 0.2996, 0.9053], ["O", 0.9439, 0.6897, 0.8152], ["O", 0.2571, 0.6995, 0.8227], ["O", 0.1649, 0.8375, 0.6467], ["B", 0.2807, 0.6168, 0.9328], ["O", 0.3136, 0.015, 0.9088], ["O", 0.8953, 0.8774, 0.7572], ["O", 0.6419, 0.9967, 0.6941], ["O", 0.0071, 0.821, 0.906], ["O", 0.675, 0.7997, 0.9626], ["Hf", 0.1615, 0.4894, 0.8075], ["B", 0.3315, 0.9164, 0.7698], ["O", 0.9754, 0.1808, 0.6995], ["Hf", 0.4884, 0.4425, 0.6902], ["N", 0.8299, 0.1782, 0.65], ["B", 0.4, 0.8198, 0.8156], ["Hf", 0.9814, 0.1344, 0.9319], ["O", 0.1767, 0.3384, 0.6446], ["O", 0.1933, 0.6569, 0.9185], ["O", 0.1552, 0.3164, 0.963], ["Hf", 0.4603, 0.8103, 0.6778], ["Hf", 0.8615, 0.5339, 0.6758], ["O", 0.4961, 0.0105, 0.9633], ["Hf", 0.7383, 0.4224, 0.7418], ["B", 0.7869, 0.7148, 0.7058], ["N", 0.394, 0.9312, 0.7989], ["Hf", 0.8258, 0.7722, 0.7934], ["O", 0.3482, 0.4882, 0.8143], ["B", 0.4579, 0.6505, 0.723], ["B", 0.2219, 0.879, 0.6743], ["O", 0.3417, 0.1831, 0.9638], ["Hf", 0.4668, 0.1375, 0.9348], ["Hf", 0.0354, 0.343, 0.6702], ["O", 0.5131, 0.812, 0.828], ["O", 0.8465, 0.6638, 0.6465], ["O", 0.2673, 0.8025, 0.691], ["O", 0.3276, 0.1645, 0.6441], ["N", 0.5322, 0.3345, 0.7483], ["O", 0.3266, 0.5323, 0.9191], ["O", 0.7879, 0.5752, 0.7719], ["O", 0.979, 0.0041, 0.6461], ["O", 0.4974, 0.4833, 0.6476], ["Hf", 0.1686, 0.6404, 0.7321], ["O", 0.2706, 0.2848, 0.7647], ["O", 0.7386, 0.3763, 0.8568], ["Hf", 0.4721, 0.4477, 0.7772], ["O", 0.0733, 0.9677, 0.806], ["O", 0.8146, 0.6765, 0.9631], ["O", 0.1676, 0.1848, 0.9113], ["O", 0.3193, 0.657, 0.9624], ["Hf", 0.8355, 0.0013, 0.6747], ["Hf", 0.164, 0.8362, 0.8149], ["N", 0.4753, 0.2248, 0.6901], ["O", 0.9895, 0.0084, 0.9634], ["O", 0.7616, 0.1192, 0.8476], ["O", 0.374, 0.0205, 0.7489], ["O", 0.2031, 0.9193, 0.8536], ["O", 0.5998, 0.7768, 0.8822], ["O", 0.3971, 0.7356, 0.7264], ["O", 0.9363, 0.1787, 0.7598], ["O", 0.4753, 0.3238, 0.9139], ["O", 0.5696, 0.5476, 0.8759], ["B", 0.7196, 0.7138, 0.9489], ["O", 0.6919, 0.3512, 0.6466], ["Hf", 0.8962, 0.3165, 0.8616], ["Hf", 0.3294, 0.1628, 0.7312], ["Hf", 0.6462, 0.1737, 0.6752], ["O", 0.5938, 0.4593, 0.8172], ["O", 0.1478, 0.8262, 0.965], ["O", 0.1416, 0.4645, 0.7055], ["O", 0.0141, 0.038, 0.8533], ["B", 0.6122, 0.6685, 0.8942], ["N", 0.134, 0.4835, 0.7638], ["B", 0.9636, 0.9385, 0.7316], ["O", 0.6641, 0.3187, 0.9644], ["O", 0.6787, 0.6594, 0.9201], ["O", 0.4937, 0.9982, 0.6473]]}, "structure_after_r2scan": {"lattice_angstrom": [[9.228, 5.328, 0.0], [-9.228, 5.328, 0.0], [0.0, 0.0, 44.959]], "sites_fractional": [["Si", 0.0032, 0.5019, 0.609], ["Si", 0.1677, 0.8354, 0.61], ["Si", 0.9986, 0.0017, 0.6097], ["Si", 0.171, 0.3348, 0.6082], ["Si", 0.337, 0.6679, 0.6093], ["Si", 0.3341, 0.1674, 0.6082], ["Si", 0.5013, 0.4985, 0.6109], ["Si", 0.6668, 0.8364, 0.6105], ["Si", 0.4995, 0.9998, 0.6095], ["Si", 0.673, 0.3389, 0.6095], ["Si", 0.8372, 0.6693, 0.61], ["Si", 0.8344, 0.1691, 0.6109], ["C", 0.1688, 0.6687, 0.5962], ["C", 0.3339, 0.9999, 0.5957], ["C", 0.1674, 0.1667, 0.5952], ["C", 0.3372, 0.5015, 0.5956], ["C", 0.5016, 0.8354, 0.5954], ["C", 0.5033, 0.3344, 0.5959], ["C", 0.6681, 0.6683, 0.5973], ["C", 0.8326, 0.002, 0.5957], ["C", 0.6671, 0.1683, 0.5964], ["C", 0.8374, 0.5033, 0.5952], ["C", 0.0022, 0.8359, 0.5961], ["C", 0.0018, 0.3348, 0.5957], ["Si", 0.1668, 0.6669, 0.5538], ["Si", 0.3333, 0.9995, 0.5536], ["Si", 0.1663, 0.1663, 0.5534], ["Si", 0.3345, 0.5004, 0.5537], ["Si", 0.5006, 0.8339, 0.5536], ["Si", 0.5008, 0.3337, 0.5537], ["Si", 0.6667, 0.667, 0.5544], ["Si", 0.8328, 0.0004, 0.5539], ["Si", 0.6666, 0.1666, 0.554], ["Si", 0.8341, 0.5005, 0.5535], ["Si", 0.0003, 0.8337, 0.5539], ["Si", 0.9998, 0.3332, 0.5537], ["C", 0.1667, 0.5, 0.5396], ["C", 0.3333, 0.8333, 0.5396], ["C", 0.1667, 1.0, 0.5396], ["C", 0.3333, 0.3333, 0.5396], ["C", 0.5, 0.6667, 0.5396], ["C", 0.5, 0.1667, 0.5396], ["C", 0.6667, 0.5, 0.5396], ["C", 0.8333, 0.8333, 0.5396], ["C", 0.6667, 1.0, 0.5396], ["C", 0.8333, 0.3333, 0.5396], ["C", 0.0, 0.6667, 0.5396], ["C", 0.0, 0.1667, 0.5396], ["Si", 0.1667, 0.5, 0.4975], ["Si", 0.3333, 0.8333, 0.4975], ["Si", 0.1667, 1.0, 0.4975], ["Si", 0.3333, 0.3333, 0.4975], ["Si", 0.5, 0.6667, 0.4975], ["Si", 0.5, 0.1667, 0.4975], ["Si", 0.6667, 0.5, 0.4975], ["Si", 0.8333, 0.8333, 0.4975], ["Si", 0.6667, 1.0, 0.4975], ["Si", 0.8333, 0.3333, 0.4975], ["Si", 0.0, 0.6667, 0.4975], ["Si", 0.0, 0.1667, 0.4975], ["C", 0.1667, 0.6667, 0.4835], ["C", 0.3333, 0.0, 0.4835], ["C", 0.1667, 0.1667, 0.4835], ["C", 0.3333, 0.5, 0.4835], ["C", 0.5, 0.8333, 0.4835], ["C", 0.5, 0.3333, 0.4835], ["C", 0.6667, 0.6667, 0.4835], ["C", 0.8333, 0.0, 0.4835], ["C", 0.6667, 0.1667, 0.4835], ["C", 0.8333, 0.5, 0.4835], ["C", 0.0, 0.8333, 0.4835], ["C", 0.0, 0.3333, 0.4835], ["Si", 0.1667, 0.6667, 0.4415], ["Si", 0.3333, 0.0, 0.4415], ["Si", 0.1667, 0.1667, 0.4415], ["Si", 0.3333, 0.5, 0.4415], ["Si", 0.5, 0.8333, 0.4415], ["Si", 0.5, 0.3333, 0.4415], ["Si", 0.6667, 0.6667, 0.4415], ["Si", 0.8333, 0.0, 0.4415], ["Si", 0.6667, 0.1667, 0.4415], ["Si", 0.8333, 0.5, 0.4415], ["Si", 0.0, 0.8333, 0.4415], ["Si", 0.0, 0.3333, 0.4415], ["C", 1.0, 0.5, 0.4276], ["C", 0.1667, 0.8333, 0.4276], ["C", 0.0, 0.0, 0.4276], ["C", 0.1667, 0.3333, 0.4276], ["C", 0.3333, 0.6667, 0.4276], ["C", 0.3333, 0.1667, 0.4276], ["C", 0.5, 0.5, 0.4276], ["C", 0.6667, 0.8333, 0.4276], ["C", 0.5, 1.0, 0.4276], ["C", 0.6667, 0.3333, 0.4276], ["C", 0.8333, 0.6667, 0.4276], ["C", 0.8333, 0.1667, 0.4276], ["Si", 1.0, 0.5, 0.3855], ["Si", 0.1667, 0.8333, 0.3855], ["Si", 0.0, 0.0, 0.3855], ["Si", 0.1667, 0.3333, 0.3855], ["Si", 0.3333, 0.6667, 0.3855], ["Si", 0.3333, 0.1667, 0.3855], ["Si", 0.5, 0.5, 0.3855], ["Si", 0.6667, 0.8333, 0.3855], ["Si", 0.5, 1.0, 0.3855], ["Si", 0.6667, 0.3333, 0.3855], ["Si", 0.8333, 0.6667, 0.3855], ["Si", 0.8333, 0.1667, 0.3855], ["C", 0.1667, 0.6667, 0.3715], ["C", 0.3333, 0.0, 0.3715], ["C", 0.1667, 0.1667, 0.3715], ["C", 0.3333, 0.5, 0.3715], ["C", 0.5, 0.8333, 0.3715], ["C", 0.5, 0.3333, 0.3715], ["C", 0.6667, 0.6667, 0.3715], ["C", 0.8333, 0.0, 0.3715], ["C", 0.6667, 0.1667, 0.3715], ["C", 0.8333, 0.5, 0.3715], ["C", 0.0, 0.8333, 0.3715], ["C", 0.0, 0.3333, 0.3715], ["H", 0.1667, 0.6667, 0.3477], ["H", 0.3333, 0.0, 0.3477], ["H", 0.1667, 0.1667, 0.3477], ["H", 0.3333, 0.5, 0.3477], ["H", 0.5, 0.8333, 0.3477], ["H", 0.5, 0.3333, 0.3477], ["H", 0.6667, 0.6667, 0.3477], ["H", 0.8333, 0.0, 0.3477], ["H", 0.6667, 0.1667, 0.3477], ["H", 0.8333, 0.5, 0.3477], ["H", 0.0, 0.8333, 0.3477], ["H", 0.0, 0.3333, 0.3477], ["Si", 0.9976, 0.5012, 0.0004], ["Si", 0.1632, 0.8321, 0.0003], ["Si", 0.9983, 0.9992, 0.9993], ["Si", 0.1638, 0.3296, 0.9995], ["Si", 0.3294, 0.6626, 0.9982], ["Si", 0.3327, 0.1669, 0.0003], ["Si", 0.4964, 0.4959, 0.001], ["Si", 0.666, 0.8266, 0.9993], ["Si", 0.4983, 0.9981, 0.9993], ["Si", 0.6641, 0.33, 0.0007], ["Si", 0.8291, 0.6674, 0.0007], ["Si", 0.8323, 0.1645, 1.0], ["C", 0.1656, 0.6655, 0.0136], ["C", 0.3316, 0.9987, 0.0135], ["C", 0.1649, 0.1648, 0.0138], ["C", 0.3292, 0.4974, 0.0136], ["C", 0.4987, 0.8298, 0.0118], ["C", 0.4992, 0.3312, 0.0146], ["C", 0.663, 0.6629, 0.0148], ["C", 0.8303, 0.9973, 0.0131], ["C", 0.6662, 0.164, 0.014], ["C", 0.8307, 0.5003, 0.0136], ["C", 0.9969, 0.8327, 0.0139], ["C", 0.9984, 0.333, 0.0132], ["Si", 0.1667, 0.6662, 0.0557], ["Si", 0.333, 0.9999, 0.0557], ["Si", 0.1664, 0.1662, 0.0558], ["Si", 0.3321, 0.4994, 0.0557], ["Si", 0.4998, 0.8324, 0.0551], ["Si", 0.4999, 0.3328, 0.0562], ["Si", 0.666, 0.6659, 0.0563], ["Si", 0.8324, 0.9994, 0.0556], ["Si", 0.6666, 0.1659, 0.0559], ["Si", 0.8327, 0.5003, 0.056], ["Si", 0.9994, 0.8335, 0.0559], ["Si", 0.0, 0.3334, 0.0557], ["C", 0.1667, 0.5, 0.0699], ["C", 0.3333, 0.8333, 0.0699], ["C", 0.1667, 1.0, 0.0699], ["C", 0.3333, 0.3333, 0.0699], ["C", 0.5, 0.6667, 0.0699], ["C", 0.5, 0.1667, 0.0699], ["C", 0.6667, 0.5, 0.0699], ["C", 0.8333, 0.8333, 0.0699], ["C", 0.6667, 1.0, 0.0699], ["C", 0.8333, 0.3333, 0.0699], ["C", 0.0, 0.6667, 0.0699], ["C", 0.0, 0.1667, 0.0699], ["Si", 0.1667, 0.5, 0.112], ["Si", 0.3333, 0.8333, 0.112], ["Si", 0.1667, 1.0, 0.112], ["Si", 0.3333, 0.3333, 0.112], ["Si", 0.5, 0.6667, 0.112], ["Si", 0.5, 0.1667, 0.112], ["Si", 0.6667, 0.5, 0.112], ["Si", 0.8333, 0.8333, 0.112], ["Si", 0.6667, 1.0, 0.112], ["Si", 0.8333, 0.3333, 0.112], ["Si", 0.0, 0.6667, 0.112], ["Si", 0.0, 0.1667, 0.112], ["C", 0.1667, 0.6667, 0.126], ["C", 0.3333, 0.0, 0.126], ["C", 0.1667, 0.1667, 0.126], ["C", 0.3333, 0.5, 0.126], ["C", 0.5, 0.8333, 0.126], ["C", 0.5, 0.3333, 0.126], ["C", 0.6667, 0.6667, 0.126], ["C", 0.8333, 0.0, 0.126], ["C", 0.6667, 0.1667, 0.126], ["C", 0.8333, 0.5, 0.126], ["C", 0.0, 0.8333, 0.126], ["C", 0.0, 0.3333, 0.126], ["Si", 0.1667, 0.6667, 0.168], ["Si", 0.3333, 0.0, 0.168], ["Si", 0.1667, 0.1667, 0.168], ["Si", 0.3333, 0.5, 0.168], ["Si", 0.5, 0.8333, 0.168], ["Si", 0.5, 0.3333, 0.168], ["Si", 0.6667, 0.6667, 0.168], ["Si", 0.8333, 0.0, 0.168], ["Si", 0.6667, 0.1667, 0.168], ["Si", 0.8333, 0.5, 0.168], ["Si", 0.0, 0.8333, 0.168], ["Si", 0.0, 0.3333, 0.168], ["C", 1.0, 0.5, 0.1819], ["C", 0.1667, 0.8333, 0.1819], ["C", 0.0, 0.0, 0.1819], ["C", 0.1667, 0.3333, 0.1819], ["C", 0.3333, 0.6667, 0.1819], ["C", 0.3333, 0.1667, 0.1819], ["C", 0.5, 0.5, 0.1819], ["C", 0.6667, 0.8333, 0.1819], ["C", 0.5, 1.0, 0.1819], ["C", 0.6667, 0.3333, 0.1819], ["C", 0.8333, 0.6667, 0.1819], ["C", 0.8333, 0.1667, 0.1819], ["Si", 1.0, 0.5, 0.224], ["Si", 0.1667, 0.8333, 0.224], ["Si", 0.0, 0.0, 0.224], ["Si", 0.1667, 0.3333, 0.224], ["Si", 0.3333, 0.6667, 0.224], ["Si", 0.3333, 0.1667, 0.224], ["Si", 0.5, 0.5, 0.224], ["Si", 0.6667, 0.8333, 0.224], ["Si", 0.5, 1.0, 0.224], ["Si", 0.6667, 0.3333, 0.224], ["Si", 0.8333, 0.6667, 0.224], ["Si", 0.8333, 0.1667, 0.224], ["C", 0.1667, 0.6667, 0.238], ["C", 0.3333, 0.0, 0.238], ["C", 0.1667, 0.1667, 0.238], ["C", 0.3333, 0.5, 0.238], ["C", 0.5, 0.8333, 0.238], ["C", 0.5, 0.3333, 0.238], ["C", 0.6667, 0.6667, 0.238], ["C", 0.8333, 0.0, 0.238], ["C", 0.6667, 0.1667, 0.238], ["C", 0.8333, 0.5, 0.238], ["C", 0.0, 0.8333, 0.238], ["C", 0.0, 0.3333, 0.238], ["H", 0.1667, 0.6667, 0.2618], ["H", 0.3333, 0.0, 0.2618], ["H", 0.1667, 0.1667, 0.2618], ["H", 0.3333, 0.5, 0.2618], ["H", 0.5, 0.8333, 0.2618], ["H", 0.5, 0.3333, 0.2618], ["H", 0.6667, 0.6667, 0.2618], ["H", 0.8333, 0.0, 0.2618], ["H", 0.6667, 0.1667, 0.2618], ["H", 0.8333, 0.5, 0.2618], ["H", 0.0, 0.8333, 0.2618], ["H", 0.0, 0.3333, 0.2618], ["O", 0.889, 0.994, 0.8096], ["Hf", 0.7958, 0.945, 0.8594], ["O", 0.8711, 0.0004, 0.9003], ["O", 0.2577, 0.009, 0.6863], ["Hf", 0.0408, 0.6922, 0.9321], ["O", 0.9824, 0.5032, 0.9634], ["O", 0.4901, 0.4893, 0.9651], ["Hf", 0.8673, 0.1709, 0.795], ["O", 0.6625, 0.8494, 0.6474], ["O", 0.9914, 0.6004, 0.7131], ["O", 0.3055, 0.3196, 0.7061], ["O", 0.482, 0.5579, 0.7404], ["B", 0.0208, 0.0142, 0.8224], ["O", 0.6585, 0.229, 0.9095], ["Hf", 0.1547, 0.9964, 0.8869], ["N", 0.8789, 0.8616, 0.7052], ["O", 0.0061, 0.485, 0.8338], ["Hf", 0.8146, 0.4735, 0.8132], ["O", 0.8004, 0.3204, 0.7839], ["O", 0.3493, 0.6757, 0.6452], ["O", 0.8508, 0.5097, 0.9136], ["O", 0.8469, 0.1764, 0.9624], ["Hf", 0.5654, 0.637, 0.8329], ["Hf", 0.6681, 0.4148, 0.8907], ["O", 0.7848, 0.7681, 0.8387], ["O", 0.0354, 0.2821, 0.8216], ["Hf", 0.3398, 0.3644, 0.9353], ["B", 0.3596, 0.1364, 0.6714], ["O", 0.0035, 0.4981, 0.6469], ["O", 0.2104, 0.7857, 0.7658], ["O", 0.7965, 0.3376, 0.7006], ["Hf", 0.8321, 0.3324, 0.9373], ["O", 0.1135, 0.0631, 0.7298], ["O", 0.6335, 0.6772, 0.7894], ["O", 0.5224, 0.6592, 0.6934], ["N", 0.728, 0.5694, 0.7054], ["Hf", 0.1361, 0.295, 0.7358], ["O", 0.9541, 0.2978, 0.9057], ["O", 0.9672, 0.6882, 0.8148], ["O", 0.2799, 0.7012, 0.8223], ["O", 0.1676, 0.8356, 0.6467], ["B", 0.2813, 0.6138, 0.9326], ["O", 0.3183, 0.0114, 0.9096], ["O", 0.9318, 0.862, 0.7558], ["O", 0.6477, 0.9961, 0.6937], ["O", 0.013, 0.8161, 0.9041], ["O", 0.6779, 0.8017, 0.9628], ["Hf", 0.184, 0.4899, 0.8073], ["B", 0.3479, 0.9144, 0.7697], ["O", 0.9843, 0.1785, 0.6986], ["Hf", 0.5001, 0.4454, 0.6896], ["N", 0.8347, 0.177, 0.6496], ["B", 0.422, 0.8213, 0.8148], ["Hf", 0.9865, 0.1334, 0.9317], ["O", 0.1742, 0.3373, 0.6444], ["O", 0.1907, 0.6507, 0.9184], ["O", 0.1595, 0.3162, 0.9625], ["Hf", 0.4673, 0.8089, 0.6771], ["Hf", 0.868, 0.5343, 0.675], ["O", 0.498, 0.0083, 0.9633], ["Hf", 0.7614, 0.424, 0.7414], ["B", 0.7988, 0.7161, 0.7066], ["N", 0.4155, 0.933, 0.7983], ["Hf", 0.8505, 0.7707, 0.7928], ["O", 0.3713, 0.4889, 0.8133], ["B", 0.4715, 0.6508, 0.7224], ["B", 0.2284, 0.8768, 0.6741], ["O", 0.3441, 0.1839, 0.9636], ["Hf", 0.47, 0.1363, 0.9355], ["Hf", 0.0374, 0.343, 0.6708], ["O", 0.5374, 0.8138, 0.8259], ["O", 0.8493, 0.6625, 0.6461], ["O", 0.2716, 0.7975, 0.6905], ["O", 0.3277, 0.1626, 0.6441], ["N", 0.5531, 0.3345, 0.7476], ["O", 0.329, 0.5308, 0.9186], ["O", 0.8065, 0.5713, 0.7721], ["O", 0.9809, 0.001, 0.6455], ["O", 0.5007, 0.4828, 0.6471], ["Hf", 0.1786, 0.6353, 0.7322], ["O", 0.2921, 0.2855, 0.7636], ["O", 0.7566, 0.3672, 0.856], ["Hf", 0.4942, 0.4492, 0.776], ["O", 0.0946, 0.9682, 0.8058], ["O", 0.8178, 0.6777, 0.9631], ["O", 0.1727, 0.1829, 0.9112], ["O", 0.3209, 0.6558, 0.9621], ["Hf", 0.8413, 0.9993, 0.6746], ["Hf", 0.1846, 0.838, 0.8158], ["N", 0.485, 0.2269, 0.689], ["O", 0.9917, 0.0061, 0.9632], ["O", 0.7831, 0.1207, 0.8455], ["O", 0.3841, 0.0178, 0.7487], ["O", 0.2234, 0.927, 0.8538], ["O", 0.6146, 0.7736, 0.8794], ["O", 0.406, 0.7317, 0.7259], ["O", 0.9483, 0.1699, 0.7585], ["O", 0.4804, 0.3227, 0.9131], ["O", 0.5896, 0.5474, 0.8754], ["B", 0.7229, 0.7162, 0.9491], ["O", 0.6986, 0.3522, 0.6462], ["Hf", 0.9171, 0.3143, 0.8611], ["Hf", 0.3477, 0.1644, 0.731], ["Hf", 0.6526, 0.1721, 0.6745], ["O", 0.6169, 0.4618, 0.8172], ["O", 0.1479, 0.8239, 0.9645], ["O", 0.1527, 0.4616, 0.7059], ["O", 0.031, 0.0401, 0.8524], ["B", 0.6268, 0.6683, 0.8934], ["N", 0.1498, 0.4789, 0.764], ["B", 0.9838, 0.9377, 0.7305], ["O", 0.6664, 0.3173, 0.9642], ["O", 0.6849, 0.6659, 0.9204], ["O", 0.4967, 0.9977, 0.6469]]}, "definitions": "The barrier for holes is the channel's valence edge less the insulator's, and that for electrons is the insulator's conduction edge less the channel's. By our own rule, the glass's valence edge passes over one filled level for every 20 anions, which in oxides usually puts it 0.2 to 0.7 eV under the highest, and with nitrogen can put it further. Its conduction edge passes over up to as many empty levels that are spread over fewer than ten atoms.", "run_times": ["r²SCAN and HSE06 on the channel's crystal (8 atoms): 8 s on 16 vCPUs (Intel Xeon).", "melt, quench and vibrations of the glass with PET-MAD, 6 runs (110 atoms): 1,158 to 2,225 s each on 4 vCPUs (AMD EPYC, Intel Xeon).", "r²SCAN relaxation of the glass in the DFT code, 6 runs (110 atoms): 190 to 702 s each on 16 vCPUs (AMD EPYC, Intel Xeon).", "levels of the glass in the DFT code, once with HSE06 and twice with dielectric-dependent PBE0, 6 runs (110 atoms): 440 to 835 s each on 16 vCPUs (AMD EPYC, Intel Xeon).", "melt and quench of the insulator on the channel with PET-MAD, 10 runs (282 atoms): 1,174 to 3,328 s each on 16 vCPUs (AMD EPYC).", "r²SCAN relaxation of the stack in the DFT code, 10 runs (378 atoms): 289 to 834 s each on 16 vCPUs (AMD EPYC, Intel Xeon)."]}